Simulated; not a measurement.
{"formula": "Zr6FeSb2", "space_group": "P-62m", "property": "magnetocrystalline anisotropy and orbital moments", "method": {"name": "r²SCAN with spin–orbit coupling, in the projected form, by second variation, summed by tetrahedra", "program": "dft", "known_error": "On 20 ferromagnetic metals in our tests, given their measured structures and orders, it had the measured easy direction for 16 and the anisotropy constant within a factor of two for 10, but another order can reverse its sign. r²SCAN has no unique form for spins that can tilt. On 60 random magnets with small cells, in the DFT code but with smearing, older PAW data and coarser k-meshes, the spin–orbit part in its multicollinear form, which we trust less, differed from the projected form's by a median of 21%, and had the other sign for 6. In the projected form, second variation came within 10% of self-consistent runs for 56 of the 58 of those that had both."}, "notes": ["The anisotropy is for 0 K, and includes the dipolar energy. We haven't tested the orbital moments against measurements.", "An element's sites are numbered as they come in the structure.", "The remaining notes are on the crystal's structure and ground state.", "r²SCAN can give a metal moments that are too large, or that the real one lacks, and can choose the wrong order."], "values": {"anisotropy_constant_MJ_per_m3": 0.061, "anisotropy_energy_meV_per_magnetic_atom": 0.073, "easy_axis": "[210]", "hard_axis": "c", "direction_is_clear_of_the_k_point_error": true, "orbital_moments_μB": {"spins along [210]": {"Zr2": -0.005, "Fe": 0.046}, "spins along b": {"Zr2": -0.005, "Fe": 0.046}}}, "structure": {"cell": {"a": 7.773, "c": 3.699}, "sites": [["Zr", "3f", 0.4038, 0, 0], ["Zr", "3g", 0.7606, 0, 0.5], ["Fe", "1a", 0, 0, 0], ["Sb", "2d", "1/3", "2/3", 0.5]], "relaxed_in": "r²SCAN", "starting_structure": "a calculated one from the Materials Project"}, "ground_state": {"method": "r²SCAN", "program": "dft", "energy_above_hull_meV_per_atom": 0, "magnetic_order": "antiferromagnetic"}, "notes_on_the_results": {"notes": ["In the calculated order, spins are parallel out to 7.40 Å, and opposed in 2/3 of the Fe–Fe pairs at 7.77 Å and in 2/3 at 8.61 Å. The real crystal's pattern can be another.", "Spin–orbit coupling is added to the collinear state by second variation. In r²SCAN the spin moments within atomic spheres are Zr2 ±0.06, Fe ±2.06 μB.", "The easiest direction is [210]. Spins along b cost 0.073 meV per magnetic atom more, and along c, the hardest, 0.206. The barrier between the first two is K = 0.061 MJ/m³, to within about 0.007 from the k-points and how they are summed. The order has less symmetry than the crystal, and this is for the domain whose spins are reversed by the shortest step along [110] and kept by that along b.", "In meV per magnetic atom, the energy along b less that along [210] is made of +0.065 from spin–orbit coupling in second variation with smearing, +0.013 from removing the smearing and −0.005 from the dipolar fields between the atoms (without a sample's shape). Half the change in each element's spin–orbit energy is Zr +0.059, Fe +0.005, Sb +0.003. That splits what two elements cause together equally between them, and would add up to the first part if second order were exact.", "Orbital moments are means over a site's atoms, projected on orthogonalised (Löwdin) atomic orbitals, in second variation, and positive where parallel to the atom's spin.", "The dipolar part is summed over the spin density of the run without spin–orbit coupling. It leaves out each atom's field on itself, taking an atom to be all the points that lie nearest to it.", "In its projected form, r²SCAN sees the spin density only along the direction that is being tested, so a tilt of the spins away from that direction has no exchange field.", "The finest k-mesh has 1,200 points. The directions' energies are summed on it by tetrahedra, which have no smearing but converge more slowly with the k-mesh. The density, the spin and orbital moments and the elements' shares have a Gaussian smearing of 0.1 eV. The PAW data and the cutoff, of 561 eV, are the defaults of the DFT code."]}, "run_times": {"this_property": ["r²SCAN single point (18 atoms, 150 k-points, spin-polarised): 75 s on 8 vCPUs (Intel Xeon).", "NumPy and SciPy, dipolar sum over the spin density: 8 s on 8 vCPUs (Intel Xeon).", "r²SCAN single point with force-theorem magnetic anisotropy, continued from the converged state (18 atoms, 150 k-points, 1,200-point k-mesh for the non-self-consistent bands, spin-polarised): 17 min on 8 vCPUs (Intel Xeon).", "Together these used 2.4 vCPU-hours."]}}